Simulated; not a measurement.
{"fragment": "AlH(CH3)2", "formula": "AlC2H7", "covered_by": "(Cp)*, 5 in the cell, or 3.1 a nm²", "abbreviations": {"Cp": "cyclopentadienyl, C5H5"}, "face": "RuAl(100)", "about": "Part of a network of reactions for the thermal atomic layer deposition of RuAl on itself. The slab was cut from the crystal at rev-vdW-DF2's lattice (a = 2.993 Å), and is 8.8 Å thick, with its lowest 57% of atoms held and Al outermost. In rev-vdW-DF2 it had the lowest surface energy of 8 endings of 5 low-index faces that aren't polar, each in its smallest cell, at chemical potentials midway between those of the film's equilibria with its two neighbouring solids. In rev-vdW-DF2's tests of this slab with Cl, CO and an adatom, a finer k-mesh than the energies' moved an energy of adsorption by up to 0.02 eV (0.9%), a wider cell (where the site was the same) by 0.02 eV (0.9%), and more held layers by 0.02 eV (1.2%), where the percentages are of those energies' mean size.", "method": "Plane-wave PAW DFT in our DFT code. rev-vdW-DF2 made the structures and vibrations, from starts that learned potentials proposed, and r²SCAN+rVV10, optB88-vdW and RPBE are single points on those structures. optB88-vdW is close kin to rev-vdW-DF2, so their agreement shows little. RPBE has no dispersion, so it binds large fragments too weakly, to the slab and to each other. A star marks what is adsorbed. Energies are electronic, with no zero-point energy unless they say so. PET-MAD ran with D3 dispersion. The slab is Al72Ru54, with its lowest 72 atoms held, in a cell of 1.61 nm² by 30 Å, with a dipole correction. Its k-mesh is 2×2 shifted for structures and 3×3 for energies, which are extrapolated from a Gaussian smearing of 0.2 eV. Each energy had a search for lower electronic states. rev-vdW-DF2's also tested for a magnet, and the other methods have spin only where it found one. In a bond or a structure the slab's atoms are marked (s) and the layer's (l), and z is from the slab's highest atom under the layer alone. Atoms count as bonded within 1.22 times the sum of their covalent radii plus 0.1 Å, and hollows of different stacking aren't told apart. Wavenumbers are with the slab held still, so by the reduced mass the stretch of a bond to one of its atoms is too low, by up to about half where that atom is much the lighter. The layer is held still too, so the stretch of a heavy atom's bond to one of its light atoms can be several times too low. The layer's copies are spectators, and whatever the equation names is added to them. Every structure has that same count, which stay whole on the slab but are arranged anew, and its energy is taken against the layer alone, as its own search arranged it, which needn't be the lowest way. What is added can squeeze the spectators into the rest of a small cell, which can cost more than on a wide face at this coverage. Only a metal atom that is added, bare or in a complex, may bond to spectators, and not if one of its ligands is their like. Any other bond to one counts as another species, and so as another step. Whether such a layer would form, or last at a process's temperature, isn't tested here.", "the_layer_alone_in_rev-vdW-DF2": {"copies_by_their_bonds": {"C to 1 Al": 3, "C to 1 Al (×2)": 2}}, "known_errors": ["Against 9 binding energies of H, O and small molecules on Ru, Rh and Ir, derived from measurements, the mean absolute error was 0.33 eV (29% of the mean size) in rev-vdW-DF2, 0.49 (43%) in r²SCAN+rVV10, 0.33 (29%) in optB88-vdW and 0.29 (25%) in RPBE. In rev-vdW-DF2, all of them were too strong. RPBE's error is mostly that of NH₃ and two alkanes, which it binds too weakly or not at all. In rev-vdW-DF2, 7 differences between them of over 0.2 eV (0.61 on average) were 25% off, and 100% had the right sign. So rev-vdW-DF2 missed our pass mark (0.2 eV and 25%, with differences under 50% off and 85% right in sign). Trends between faces are barely tested. No measured case had a halogen, a precursor or a large ligand, or was on Mo or a compound.", "In all 26 whole reactions that were checked against tabulated enthalpies (of metal halides, carbonyls and RuO₄), all four methods put the way from the gaseous precursor to the film too far uphill, by a mean 1.6 to 1.9 eV a molecule (47% to 57% of the mean size). Their spread doesn't show this error, and how it's shared among the steps is unknown.", "That check is of clean faces. Among spectators only two values were checked, water's binding among O on Ru and CO's barrier to burning among O on Rh (with 0.44 of a layer, against the measured 0.5), and the mean absolute error was 0.18 eV (20% of the mean size) in rev-vdW-DF2, 0.33 (37%) in r²SCAN+rVV10, 0.18 (21%) in optB88-vdW and 0.27 (30%) in RPBE. These are too few for a pass.", "A lower arrangement may exist. A fragment that is no step's reactant has seldom had such a start.", "Of 161 random states and tops on covered faces, a search twice as long from another seed found one lower by over 0.1 eV for 29 (18%), by 1.12 eV at most, and only a higher one for 25. It found one for 1 of the 2 that had none.", "In 14 random cases with no spin in the narrower cells, VASP's r²SCAN+rVV10 gave the saddles' heights over their two ends within 0.008 eV of this program's on average (1.0% of their mean size), and 0.04 eV at worst."], "search": "The learned potential PET-MAD relaxed 56 starts, and then 96 changes to the lowest. The starts brought the free molecule down onto the layer or into a hole in it, or took its poses from the clean face, so a lower form may lie behind a barrier. Some were set aside, as a spectator rose out of contact with the slab (3 starts); it bonded to a spectator (1 start). Another learned potential relaxed the lowest again. DFT relaxed 5 of the proposed structures.", "reaction": "AlH(CH3)2(g) → AlH(CH3)2*", "its_energy_eV": {"covered": {"rev-vdW-DF2": -1.0, "r²SCAN+rVV10": -1.14, "optB88-vdW": -1.15, "RPBE": -0.11, "range": "1.04 eV, 122% of their mean size (0.15 eV without RPBE)", "signs": "agree"}, "clean": {"rev-vdW-DF2": -1.99, "r²SCAN+rVV10": -2.23, "optB88-vdW": -1.97, "RPBE": -1.28}}, "rise_from_the_clean_face_eV": {"rev-vdW-DF2": 0.99, "r²SCAN+rVV10": 1.09, "optB88-vdW": 0.82, "RPBE": 1.17, "range": "0.35 eV, 34% of their mean size (0.27 eV without RPBE)", "signs": "agree"}, "in_rev-vdW-DF2": {"bonded": "H to 1 Al; Al to a spectator's C", "bonded_on_the_clean_face": "Al to 4 Al and 1 Ru; C to 1 Al; H to 1 Al", "bonds_to_the_slab_Å": {"H10–Al(s)": [1.76]}, "own_bonds_Å": {"Al1–C2": 1.97, "Al1–C6": 1.97, "Al1–H10": 1.74}, "bader_charge_e": -0.05, "bader_charges_e": {"Al1": 2.25, "C2": -0.71, "C6": -0.7}, "work_function_eV": {"the_layer_alone": 4.07, "with_it": 4.05}, "wavenumbers_cm-1": "64 117 122 137 151 158 202 212 236 544 550 619 657 660 693 703 780 1171 1175 1390 1398 1404 1410 1639 2887 2924 2960 2988 2995 3014", "to_the_nearest_spectators_Å": ["Al1–C(l) 2.17", "H4–H(l) 2.33", "H7–H(l) 2.63"], "structure_Å": "Al1 0.00 0.00 3.21; C2 1.00 -1.17 4.44; H3 0.45 -1.25 5.39; H4 1.13 -2.19 4.06; H5 2.00 -0.76 4.68; C6 -0.49 1.88 3.59; H7 -0.75 2.44 2.67; H8 0.34 2.42 4.08; H9 -1.37 1.92 4.25; H10 0.76 -0.09 1.65; Al(s) 0.83 -0.10 -0.11; C(l) -1.74 -1.10 2.55; H(l) 1.46 -3.78 2.40; H(l) -2.67 4.21 2.35"}, "notes": ["Some of the clean face's values are from a cell of another width.", "AlH(CH3)2* is bound differently on the clean face (Al to 4 Al and 1 Ru; C to 1 Al; H to 1 Al), so the two faces' values are of unlike states."], "doubts": ["Some of these results are doubtful; see the notes after them."], "notes_on_the_results": {"doubts": ["In rev-vdW-DF2 1 of 5 starts of AlH(CH3)2* didn't stay as they were. The lowest of those bonded to a spectator, or changed or pushed off one, 0.26 eV below the given state, which may be short-lived."]}, "run_times": ["a search for a fragment's layers with the learned potential PET-MAD (226 atoms): 6,252 s on 16 vCPUs (AMD EPYC).", "anneals by molecular dynamics, and relaxations with a learned potential, and not DFT (176 atoms): 105 s on one shared H100.", "relaxations with a learned potential, and not DFT, 2 runs (176 to 186 atoms): 4 to 5 s each on one shared H100.", "rev-vdW-DF2 relaxation of a slab in our DFT code, 9 runs (176 to 186 atoms): 472 to 1,725 s each on 16 vCPUs (AMD EPYC, Intel Xeon).", "rev-vdW-DF2 single point on a slab in our DFT code, with a search for lower electronic states, 6 runs (176 to 186 atoms): 47 to 678 s each on 16 vCPUs (AMD EPYC, Intel Xeon).", "a search for a fragment's poses with the learned potential PET-MAD (136 atoms): 1,390 s on 16 vCPUs (Intel Xeon).", "a search for a fragment's poses among spectators with the learned potential PET-MAD (186 atoms): 2,915 s on 16 vCPUs (AMD EPYC).", "r²SCAN+rVV10 single point on a slab in our DFT code, with a search for lower electronic states, 4 runs (176 to 186 atoms): 275 to 512 s each on 16 vCPUs (AMD EPYC, Intel Xeon).", "optB88-vdW single point on a slab in our DFT code, with a search for lower electronic states, 4 runs (176 to 186 atoms): 126 to 284 s each on 16 vCPUs (AMD EPYC, Intel Xeon).", "RPBE single point on a slab in our DFT code, with a search for lower electronic states, 4 runs (176 to 186 atoms): 74 to 158 s each on 16 vCPUs (AMD EPYC, Intel Xeon).", "rev-vdW-DF2 force constants of an adsorbate by finite differences in our DFT code, 2 runs (186 atoms): 892 to 897 s each on 16 vCPUs (AMD EPYC).", "rev-vdW-DF2 relaxation with a molecule's height held in our DFT code, with the learned potential PET-MAD choosing the steps, 2 runs (186 atoms): 183 to 804 s each on 16 vCPUs (AMD EPYC)."]}